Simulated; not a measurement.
{"formula": "TaPtGa", "space_group": "F-43m", "property": "point defect", "of": {"defect": "Ga vacancy"}, "method": {"name": "DD-RSH-CAM supercell at one k-point, with the atoms held where r²SCAN left them after a search in PBEsol, and corrected for its size", "program": "VASP 6.6.1, with our DFT code for the band gap and the permittivities, our DFT code for the step to the valence-band top, and pydefect 0.10.1 for the correction", "known_error": "This sort of defect wasn't checked systematically, but donors' levels deeper than 0.1 eV were 0.4 eV from measured ones on average, and anion vacancies' 0.2 eV. Any check of this hybrid's levels against measurement, here or in the notes, used r²SCAN's step from the supercell's highest filled level to the valence-band top. None was repeated with the hybrid's own step, which is used here. That step is calculated in our DFT code, and is taken to be the same in VASP."}, "notes": ["Each charge's spin was chosen at a k-point that splits degenerate levels, and in PBEsol unless another came close there, so a higher one may be the true one.", "The remaining notes are on the crystal's structure and ground state.", "In an intermetallic compound, boride, carbide or silicide of a transition metal, the gap in r²SCAN can be too wide as well as too narrow.", "With spin–orbit coupling a gap in r²SCAN is usually too narrow, so it needn't be nearer the real one than the gap without."], "caution": "Some of these results are doubtful; see the notes after them.", "values": {"host_band_gap_eV": 1.25, "stable_charges": [1, 0, -1, -2, -3], "further_charges_may_be_stable": true, "transition_levels": [{"charges": "+1/0", "above_valence_band_eV": 0.46, "below_conduction_band_eV": 0.79}, {"charges": "0/-1", "above_valence_band_eV": 0.56, "below_conduction_band_eV": 0.69}, {"charges": "-1/-2", "above_valence_band_eV": 0.74, "below_conduction_band_eV": 0.51}, {"charges": "-2/-3", "above_valence_band_eV": 0.81, "below_conduction_band_eV": 0.44}]}, "structure": {"cell": {"a": 6.018}, "sites": [["Ta", "4a", 0, 0, 0], ["Pt", "4c", 0.25, 0.25, 0.25], ["Ga", "4b", 0.5, 0.5, 0.5]], "relaxed_in": "r²SCAN", "starting_structure": "a calculated one from the Open Quantum Materials Database"}, "ground_state": {"method": "r²SCAN", "program": "our DFT code", "energy_above_hull_meV_per_atom": 0, "magnetic_order": "none"}, "notes_on_the_results": {"notes": ["Charges from +3 to −3 were calculated, in a supercell of 48 atoms whose images lie 10.4 Å apart. There, at one mean-value k-point, away from Γ, VASP relaxed 18 defect structures with PBEsol, and then, with r²SCAN, the best at each charge that the defect held. A relaxation stops, often at its first step in the second functional, once it is predicted to gain under 4 meV more in the first or 8 meV in the second, and that gain is counted. One that runs out of steps may have up to 50 meV left. The size correction (after Kumagai and Oba) uses a static permittivity of 24.", "VASP then ran DD-RSH-CAM on seven of the defect's structures and on the perfect cell, with the atoms held. Those are the states that were stable in r²SCAN or might become so, and the hybrid hasn't tested any other charge. The valence-band top is the perfect cell's highest level, moved by DD-RSH-CAM's own step from its k-point to the true top, and the gap of 1.3 eV is DD-RSH-CAM's by our DFT code. These values leave out spin–orbit coupling, which narrows the ground state's gap by 0.16 eV. The step from the perfect cell's highest filled level to the valence-band top is 0.13 eV, by two DD-RSH-CAM runs in our DFT code on r²SCAN's structures: the perfect supercell at its one k-point, and the crystal's own cell on a k-mesh. Having only one k-point shifts that level, usually downwards through the exact exchange, and counting the step from it cancels that error. DD-RSH-CAM's share of exact exchange falls from 100% at short range to 5% at long range, which is the inverse of the crystal's electronic permittivity, and is half way between at 0.3 Å. Where a band edge is made of d levels whose shell isn't full, DD-RSH-CAM's gap can be far too wide: by 1 to 3 eV in the monoxides from MnO to NiO (Liu et al., 2020, J. Phys.: Condens. Matter 32, 015502). In our tests it is 0.7 eV too wide in TiO₂, whose shell is empty, and in LiCoO₂, whose cobalt has no moment, it is 6.5 eV where HSE06 gives 4.2.", "A carrier is widely spread in the hybrid. In so small a cell its exchange with itself and the size correction then make its level too deep, so that isn't settled.", "A charge of +2 isn't counted, since its last carriers are probably the band's own, which only so small a cell holds near the defect.", "As the Fermi level rises through the gap, the defect's charge seems to go from +2 to +1, then 0, then −1, then −2, then −3. (+2/+1) isn't settled, and came out 0.17 eV above the valence-band top and 1.08 eV below the conduction-band bottom. (+1/0) lies 0.46 eV above the valence-band top and 0.79 eV below the conduction-band bottom. (0/−1) lies 0.56 eV above the valence-band top and 0.69 eV below the conduction-band bottom. (−1/−2) lies 0.74 eV above the valence-band top and 0.51 eV below the conduction-band bottom. (−2/−3) lies 0.81 eV above the valence-band top and 0.44 eV below the conduction-band bottom.", "Counting from the valence-band top, the study from r²SCAN's energies, in HSE06's gap of 1.6 eV, has (+1/0) at 0.72 eV; (0/−1) at 0.84 eV; (−1/−2) at 1.03 eV; (−2/−3) at 1.11 eV. That puts (+1/0) 0.91 eV, (0/−1) 0.79 eV, (−1/−2) 0.60 eV and (−2/−3) 0.52 eV below HSE06's conduction-band bottom. Not all of that study's levels are settled.", "At a charge of +1, its 4 nearest Pt (at first 2.61 Å away) move about 0.05 Å inwards, and its 6 nearest Ta (at first 3.01 Å away) move by under 0.05 Å on average. At a charge of 0, with one unpaired electron, its 4 nearest Pt (at first 2.61 Å away) move by under 0.05 Å on average, and its 6 nearest Ta (at first 3.01 Å away) move by under 0.05 Å on average. At a charge of +2, with one unpaired electron and 36% of the atoms' spin on two Ta, its 4 nearest Pt (at first 2.61 Å away) move about 0.05 Å inwards, and its 6 nearest Ta (at first 3.01 Å away) move about 0.05 Å outwards. At a charge of −1, with two unpaired electrons, its 4 nearest Pt (at first 2.61 Å away) move by under 0.05 Å on average, and its 6 nearest Ta (at first 3.01 Å away) move about 0.05 Å inwards. At a charge of −2, with one unpaired electron, its 4 nearest Pt (at first 2.61 Å away) move by under 0.05 Å on average, and its 6 nearest Ta (at first 3.01 Å away) move about 0.05 Å inwards.", "At a charge of +2 a carrier has a wide orbital, which in so small a cell gains up to 0.11 eV too much by exchange with itself, so it may be bound that much less.", "This method has missed carriers that trap themselves on low-spin Co in its oxides, so it may miss one on Pt here, and a level near a band edge may in truth be deeper. That near the valence-band top, and at so high a charge, (+2/+1) may not lie in the gap at all, given the error of the correction for the cell's size.", "The charges 0, −1 and −2 are stable by 0.09 eV at most, which is within this method's error, so they may not all be stable."]}, "run_times": {"this_property": ["Our DFT code, r²SCAN DFPT permittivity and Born charges with their ground state (3 atoms, 432 k-points, 1,024-point k-mesh for the density and further k-points of its own for the field's response): 20 s on 4 vCPUs (AMD EPYC).", "Our DFT code, RPA@r²SCAN dielectric matrix at one q-point with its ground state (3 atoms, 2×2×2 k-mesh, 489 empty bands, 150 eV screening cutoff): 6 s on 4 vCPUs (Intel Xeon).", "Our DFT code, DD-RSH-CAM single point (3 atoms, 7×7×7 k-mesh): 18 s on 16 vCPUs (Intel Xeon).", "Our DFT code, DD-RSH-CAM's screened stand-in single point with band energies (3 atoms, 7×7×7 k-mesh, bands at 3 k-points): 35 s on 16 vCPUs (Intel Xeon).", "Our DFT code, r²SCAN single point (3 atoms, 6×6×6 k-mesh): 5 s on 4 vCPUs (Intel Xeon).", "Our DFT code, HSE06 single point with band energies (3 atoms, 7×7×7 k-mesh, bands at 3 k-points): 15 s on 16 vCPUs (AMD EPYC).", "Our DFT code, r²SCAN single point with band energies (3 atoms, 7×7×7 k-mesh, bands at 4 k-points): 6 s on 4 vCPUs (Intel Xeon).", "Our DFT code, r²SCAN DFPT Γ-point phonons, permittivity and Born charges with their ground state (3 atoms, 432 k-points, 1,024-point k-mesh for the density and further k-points of its own for the field's response): 24 s on 4 vCPUs (AMD EPYC).", "pydefect, finite-size charge corrections, 28 runs: 1 to 3 s each on 4 vCPUs, summing to 59 s.", "Our DFT code, DD-RSH-CAM single point of the perfect supercell for the step to the valence-band top (48 atoms, 1 k-point): 50 s on 16 vCPUs (Intel Xeon).", "Our DFT code, DD-RSH-CAM single point with band edges for the step to the valence-band top (3 atoms, 392 k-points): 31 s on 16 vCPUs (Intel Xeon).", "Its runs, timed or not, include those on the perfect crystal, and the semilocal search for the defect's structures."]}}